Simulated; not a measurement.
{"formula": "Cu4AgZn2", "space_group": "Immm", "property": "plasma frequency and Fermi velocity", "method": {"name": "r²SCAN", "program": "The DFT code and BoltzTraP2 26.3.1", "known_error": "In our tests on 28 metals, its plasma frequencies missed the measured ones by 13% in the median and were mostly too high, most of all in the magnets Fe and FeSn, at 1.7 and 2.6 times the measured."}, "notes": ["BoltzTraP2 interpolated the bands from 2856 irreducible k-points. The sums over the Fermi surface are at 300 K, without spin–orbit coupling. The plasma frequency is Drude's, unscreened. All electrons are taken to have one mean free path λ, which isn't calculated. Correlations that make electrons heavier are left out."], "structure": {"cell": {"a": 2.611, "b": 4.023, "c": 17.588}, "sites": [["Cu", "4i", 0, 0, 0.1474], ["Cu", "4j", 0.5, 0, 0.2717], ["Ag", "2a", 0, 0, 0], ["Zn", "4i", 0, 0, 0.4047]], "relaxed_in": "r²SCAN", "starting_structure": "a calculated one from the Alexandria database"}, "values": {"plasma_frequency_eV": 7.58, "rms_fermi_velocity_1e5_m_per_s": 10.2, "resistivity_times_mean_free_path_1e-16_ohm_m2": 9.07, "lowest_plasma_frequency_eV": 6.33, "highest_plasma_frequency_eV": 8.38, "resistivity_times_mean_free_path_along_best_axis_1e-16_ohm_m2": 7.56, "resistivity_times_mean_free_path_along_worst_axis_1e-16_ohm_m2": 13.3}, "ground_state": {"method": "r²SCAN", "program": "dft", "energy_above_hull_meV_per_atom": 76, "magnetic_order": "none"}, "notes_on_the_results": {"notes": ["The plasma frequency is 8.38 eV along b, 7.89 along a and 6.33 along c, with a root mean square of 7.58. On their own k-mesh, these sums have 0.28 states per eV and atom at the Fermi level.", "The resistivity times λ is 7.56 × 10⁻¹⁶ Ω m² along a, 8.12 along b and 13.3 along c, with a harmonic mean of 9.07."]}, "run_times": {"this_property": ["r²SCAN single point with band energies (7 atoms, 512 k-points, bands at 141 k-points): 15 s on 4 vCPUs (AMD EPYC).", "r²SCAN single point with band energies, 8 runs (7 atoms, 512 k-points): from 10 s (bands at 320 k-points) to 18 s (bands at 952 k-points) on 16 vCPUs, summing to 1.9 min.", "BoltzTraP2, band interpolation and Boltzmann transport, 4 runs (7 atoms, 6 bands): from 14 s (948 irreducible k-points) to 57 s (2,856 irreducible k-points) on 4 vCPUs (AMD EPYC), summing to 1.7 min.", "Together these used 38 vCPU-minutes."]}}